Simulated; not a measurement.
{"formula": "CrPd5", "space_group": "P-62m", "property": "Bader charges", "method": {"name": "r²SCAN, with Bader's analysis of the density", "program": "our DFT code", "known_error": "In our tests on over 100 crystals, our DFT code's and VASP's mean charges of an element differed by 0.01 e in the median, and by about 0.3 e at most, in perchlorates, where our DFT code's match a calculation with all the electrons."}, "notes": ["Sites are numbered by element in the order of the structure's list, and are given only where an element's atoms differ by 0.05 e or more.", "A Bader charge is not an oxidation state: in a salt it's usually smaller, and in an alloy it also counts how the atoms share the space.", "Our own script averages the atoms' charges, and gives any maximum of the density on a bond between two like atoms of a non-metal or metalloid to those atoms.", "Electrons between the atoms, as in an electride, count as an atom's unless the density has a maximum there.", "The remaining notes are on the crystal's structure and ground state.", "r²SCAN puts the magnetic metals Cr, Fe and Co too low in energy beside many of their compounds, so one that has been made can seem unstable, most of all where that element is among its competing phases.", "r²SCAN can give a metal moments that are too large, or that the real one lacks, and can choose the wrong order."], "structure": {"cell": {"a": 4.755, "c": 4.553}, "sites": [["Cr", "1a", 0, 0, 0], ["Pd", "2c", "1/3", "2/3", 0], ["Pd", "3g", 0.3332, 0, 0.5]], "relaxed_in": "r²SCAN", "starting_structure": "a calculated one from the Alexandria database"}, "values": {"mean_charges_e": {"Cr": 1.03, "Pd": -0.21}, "charges_of_unlike_sites_e": {"Pd1": -0.26, "Pd2": -0.17}, "mean_basin_volumes_Å3": {"Cr": 10.8, "Pd": 15.7}}, "ground_state": {"method": "r²SCAN", "program": "our DFT code", "energy_above_hull_meV_per_atom": 37, "magnetic_order": "antiferromagnetic"}, "run_times": {"this_property": ["Our DFT code, r²SCAN single point with Bader charges (12 atoms, 726 k-points, spin-polarised): 34 s on 16 vCPUs (AMD EPYC)."]}}